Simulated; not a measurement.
{"formula": "Mg2RhIrO6", "space_group": "R3", "property": "lattice thermal conductivity", "of": {"temperature_K": 300}, "method": {"name": "the phonons' Boltzmann equation with three-phonon, four-phonon and isotope scattering but none by electrons or spins, and wave-like tunnelling between branches, on forces from r²SCAN", "program": "The DFT code, phono3py 4.13 and FourPhonon 1.3, with our own scripts for the force constants", "known_error": "In our test on six metals, against the lattice's part in published calculations that have the electrons' scattering, three came within 15% and three were about 2 to 4 times too high, and four carbides and nitrides that we checked for their high values were 4 to 9 times too high."}, "notes": ["Rh and Ir are ordered here on sites with like surroundings, over which a real sample may mix them at random. The conductivity is the ordered model's. Scattering by disorder is left out, so the disordered alloy's may be several times lower, above all where it mixes unlike masses.", "The conductivity is a mean over directions, for the perfect lattice as it is at 0 K, whether or not that survives to this temperature.", "The force constants were fitted to the forces in 142 randomly displaced supercells, without the long-range forces of Born charges, which need a gap.", "The forces are those of the ferromagnetic state that was calculated, at 0 K. Heat that the spins carry is left out, and so is their scattering of phonons. That scattering would lower the lattice's part, above all where the spins are disordered.", "In r²SCAN the crystal has no gap, or one of under 0.1 eV. Heat that electrons carry, which is most of a good metal's, is left out, and so is their scattering of phonons. In our test, InAs, InSb and black phosphorus, whose calculated gaps are under 0.1 eV, came within 13% of their measured conductivities. Cu, TiC and θ-TaN came within 15% of the lattice's part in published calculations that have that scattering, but W was 4 times as high. Al was about 2 to 3.5 times as high as published even without it. TiN, HfN, TaC and NbC, which were checked for their high values, were 4 to 9 times as high as published lattice parts.", "The strongest bonds set the cubic forces' share, which says little of a loosely held atom.", "The carriers' medians are weighted by the heat that each mode carries, and that of the free path needn't be the product of the other two. These medians follow whichever modes still carry the heat, so more scattering can raise them.", "Branches are counted from the lowest at each wavevector.", "The phonons' mesh has 1,089 wavevectors, and a listed mode's share of the heat is that of all its equivalent wavevectors together. The modes nearest Γ also stand for the longer waves that the mesh misses, so their shares, and those of the lowest frequencies, depend on the mesh.", "Tunnelling between branches is in the conductivity, and is left out of the shares of the heat and of the medians.", "An element's sites are numbered in the order in which the structure lists them.", "The heat capacity and the diffusivity too are the vibrations' alone.", "The supercells' electrons are smeared by 0.2 eV, which weakens any anomaly that comes from the Fermi surface.", "Wavevectors q are in the reciprocal axes of the conventional cell.", "The values leave out spin–orbit coupling.", "The remaining notes are on the crystal's structure and ground state.", "Without a U, r²SCAN can turn an insulating oxide or halide with moments into a metal.", "The magnetic orders were compared without spin–orbit coupling, which is strong on Ir, and can change which is lowest.", "r²SCAN can give a metal moments that are too large, or that the real one lacks, and can choose the wrong order."], "caution": "The crystal's structure or ground state is in some doubt; see the notes after the results.", "values": {"conductivity_W_per_m_K": 11, "conductivity_by_axis_W_per_m_K": {"a": 11, "b": 11, "c": 13}, "isotopically_pure_conductivity_W_per_m_K": 12, "conductivity_in_100_nm_grains_W_per_m_K": 6.5, "conductivity_by_axis_within_one_100_nm_grain_W_per_m_K": {"a": 6.2, "b": 6.2, "c": 7.2}, "frequency_below_which_heat_is_carried_in_100_nm_grains_cm-1": {"50%": 97, "90%": 197}, "percent_of_heat_by_the_lowest_three_branches_in_100_nm_grains": 84, "lattice_thermal_diffusivity_mm2_per_s": 3.8, "isochoric_heat_capacity_MJ_per_m3_K": 2.99, "heat_carriers": {"median_free_path_nm": 60, "median_speed_km_per_s": 3.4, "median_lifetime_ps": 16, "percent_of_heat_capacity_that_carries_half_the_heat": 0.77}, "frequency_below_which_heat_is_carried_cm-1": {"50%": 74, "90%": 147}, "percent_of_heat_by_frequency_cm-1": {"0 to 25": 4, "25 to 50": 25, "50 to 75": 22, "75 to 100": 18, "100 to 125": 16, "125 to 150": 6, "150 to 175": 2, "175 to 200": 2, "200 to 225": 1, "over 225": 5}, "percent_of_heat_by_branch": {"1": 38, "2": 19, "3": 34, "4": 1, "5": 2, "6": 1, "7 to 30": 5}, "modes_that_carry_the_most_heat": [{"branch": 3, "at": "q = (1/11, 0, 0)", "equivalent_wavevectors": 6, "frequency_cm-1": 46, "speed_km_per_s": 6.5, "lifetime_ps": 58, "percent_of_heat": 7.8}, {"branch": 3, "at": "q = (0, 0, 1/3)", "equivalent_wavevectors": 2, "frequency_cm-1": 50, "speed_km_per_s": 6.1, "lifetime_ps": 100, "percent_of_heat": 5.5}, {"branch": 1, "at": "q = (1/11, 0, 0)", "equivalent_wavevectors": 6, "frequency_cm-1": 24, "speed_km_per_s": 3.6, "lifetime_ps": 110, "percent_of_heat": 4.4}, {"branch": 1, "at": "q = (1/11, 0, 1/3)", "equivalent_wavevectors": 6, "frequency_cm-1": 33, "speed_km_per_s": 3.2, "lifetime_ps": 110, "percent_of_heat": 3.6}, {"branch": 1, "at": "q = (0, 1/11, 1/3)", "equivalent_wavevectors": 6, "frequency_cm-1": 32, "speed_km_per_s": 3.2, "lifetime_ps": 88, "percent_of_heat": 3.0}, {"branch": 3, "at": "q = (1/11, 1/11, 0)", "equivalent_wavevectors": 6, "frequency_cm-1": 77, "speed_km_per_s": 6.1, "lifetime_ps": 22, "percent_of_heat": 2.2}, {"branch": 3, "at": "q = (1/11, 0, 1/3)", "equivalent_wavevectors": 6, "frequency_cm-1": 70, "speed_km_per_s": 6.3, "lifetime_ps": 16, "percent_of_heat": 2.0}, {"branch": 2, "at": "q = (1/11, 0, 0)", "equivalent_wavevectors": 6, "frequency_cm-1": 26, "speed_km_per_s": 3.8, "lifetime_ps": 37, "percent_of_heat": 1.7}], "heat_capacity_weighted_anharmonic_linewidth_percent_of_frequency": 1.3, "cubic_forces_at_classical_thermal_displacements_percent_of_harmonic": 14, "four_phonon_percent_of_heat_carrying_phonons_scattering": 5, "tunnelling_percent_of_conductivity": 2}, "structure": {"cell": {"a": 5.107, "c": 13.732}, "sites": [["Mg", "3a", 0, 0, 0], ["Mg", "3a", 0, 0, 0.4987], ["Rh", "3a", 0, 0, 0.2007], ["Ir", "3a", 0, 0, 0.7003], ["O", "9b", 0.0314, 0.3464, 0.7744], ["O", "9b", 0.0361, 0.679, 0.2759]], "relaxed_in": "r²SCAN", "starting_structure": "a calculated one from the Alexandria database"}, "ground_state": {"method": "r²SCAN", "program": "dft", "energy_above_hull_meV_per_atom": 90, "magnetic_order": "ferromagnetic"}, "notes_on_the_results": {"notes": ["The conductivity would be 5% higher without four-phonon scattering, and unchanged in the relaxation-time approximation.", "Our own correction for the longest sound waves, which phono3py's mesh samples poorly, gives 14% of the conductivity.", "The grains' walls are taken to scatter every phonon. The conductivity in grains includes 0.24 W/(m K) of tunnelling, which was calculated again with the walls' scattering added to the modes' widths. The values by axis within one grain include tunnelling.", "By the fitted force constants, the lowest optical mode at Γ is 196 cm⁻¹, moving the atoms mostly along c, with 33% of its kinetic energy on Rh, 33% on Ir and 31% on Mg (24% on Mg1); and the lowest mode of the waves that double the cell, at q = (0, 1/2, 1), is 109 cm⁻¹, with 56% of its kinetic energy on Ir, 19% on Rh and 16% on O. A mode can be low because its atoms are heavy, so these shares needn't show which atom is held most loosely.", "A separate calculation of its harmonic spectrum, by frozen waves, found no imaginary mode at its own wavevectors.", "The remaining notes are on the crystal's structure and ground state.", "The Rh and Ir ions lie on a symmetry axis and, by a rough count from the net moment, may have their d level partly filled, and no run started from a Jahn–Teller distortion that alternates from ion to ion. So r²SCAN could have missed a gap that needs such a distortion, or an order of the orbitals or charges.", "Spin–orbit coupling takes the ground state's density of states at the Fermi level from 0.29 to 0.16 per eV per atom."]}, "run_times": {"this_property": ["Drawing of randomly displaced supercells: 1 s on 4 vCPUs (AMD EPYC).", "r²SCAN single point, 146 runs (spin-polarised): from 17 s (30 atoms, 60 k-points) to 2.3 min (50 atoms, 98 k-points) on 16 vCPUs, summing to 96 min.", "phono3py and FourPhonon, phonon Boltzmann transport with three-phonon scattering and randomly sampled four-phonon processes, after a fit of force constants to given forces (10 atoms, 1,089 three-phonon q-points): 4.7 min on 16 vCPUs (AMD EPYC).", "Together these used 27 vCPU-hours."]}}